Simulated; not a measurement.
{"formula": "Sr2Eu(AsO4)2", "space_group": "R-3m", "property": "electric field gradients and quadrupole couplings", "method": {"name": "r²SCAN", "program": "dft", "known_error": "In our tests on 74 crystals, none a known magnet or with a U, 83 quadrupole couplings lay typically 10% from the measured ones, but small ones can be far off, and in four salts with nearly degenerate d orbitals Fe's Mössbauer splittings were mostly 1.6 to 3 times too large."}, "notes": ["The gradients are for atoms at rest. Vzz is the tensor's principal value of largest size. A coupling is the size of eQVzz/h, for the isotope's tabulated quadrupole moment Q (Stone, IAEA, INDC(NDS)-0833, 2021). A site's number counts its element's sites in the structure's order.", "Spin–orbit coupling is left out, which can move the gradients at and beside Eu. In our tests it moved some heavy elements' by next to nothing, and Bi's in Bi₂Se₃ by over half.", "We haven't compared a gradient at Eu with measurement, so the known error doesn't cover it.", "The gradients are those of the magnetic state, whose order, uneven filling of the orbitals or slight distortion can give a site a gradient or an asymmetry that the structure's symmetry forbids. Where it makes a site's atoms differ, the largest is given. An NQR line leaves out the hyperfine field of that order, which would split it.", "The remaining notes are on the crystal's structure and ground state.", "r²SCAN can make the volume of a compound of divalent Eu 5% too small.", "r²SCAN can choose the wrong magnetic order in a metal."], "caution": "Some of these results are doubtful; see the notes after them.", "structure": {"cell": {"a": 5.588, "c": 20.066}, "sites": [["Sr", "6c", 0, 0, 0.2034], ["Eu", "3a", 0, 0, 0], ["As", "6c", 0, 0, 0.4062], ["O", "6c", 0, 0, 0.3226], ["O", "18h", 0.165, 0.835, 0.5656]], "relaxed_in": "r²SCAN", "starting_structure": "a calculated one, made by putting other elements into a structure from the Materials Project or the Crystallography Open Database and relaxing it with the learned potential PET-OMat"}, "values": {"sites": {"Sr": {"Vzz_1e21_V_per_m2": -7.91, "asymmetry": 0.0, "isotope": "87Sr", "quadrupole_coupling_size_MHz": 58.3, "highest_NQR_line_MHz": 9.72}, "Eu": {"Vzz_1e21_V_per_m2": -25.1, "asymmetry": 0.0, "isotope": "151Eu", "quadrupole_coupling_size_MHz": 547, "highest_NQR_line_MHz": 164}, "As": {"Vzz_1e21_V_per_m2": -1.73, "asymmetry": 0.0, "Vzz_axis": "along c (towards a neighbouring O)", "isotope": "75As", "quadrupole_coupling_size_MHz": 13.0, "highest_NQR_line_MHz": 6.5}, "O1": {"Vzz_1e21_V_per_m2": 12.0, "asymmetry": 0.0, "isotope": "17O", "quadrupole_coupling_size_MHz": 7.4, "highest_NQR_line_MHz": 2.22}, "O2": {"Vzz_1e21_V_per_m2": 11.7, "asymmetry": 0.18, "isotope": "17O", "quadrupole_coupling_size_MHz": 7.23, "highest_NQR_line_MHz": 2.15}}}, "ground_state": {"method": "r²SCAN", "program": "dft", "energy_above_hull_meV_per_atom": 33, "magnetic_order": "ferromagnetic", "kind_of_order_is_decided_in_this_method": false}, "notes_on_the_results": {"notes": ["By Löwdin's projections, As's p orbital along the axis of Vzz holds 0.67 electrons, and the two across it 0.68 each on average. These counts move charge from anions to cations, so they compare only between sites with like neighbours, and to about 0.03 electron. In our tests an imbalance of under 0.2 electron followed the gradient poorly.", "At Sr, Eu, O1 and O2, a coarser mesh of k-points may change the gradient by up to a quarter, or by 0.04 × 10²¹ V/m² where it is small.", "The remaining notes are on the crystal's structure and ground state.", "The magnetic order is undecided, since the lowest states are too close to rank with confidence.", "r²SCAN puts europium's filled 4f states too high, which often closes a gap, and then makes its magnetic order unreliable. In that functional the crystal's electrons nearly fill whole bands, so the real one may well be a semiconductor."]}, "run_times": {"this_property": ["r²SCAN single point with electric field gradients, 2 runs (13 atoms, spin-polarised): 33 s (675 k-points) and 40 s (1,372 k-points) on 16 vCPUs.", "r²SCAN single point (13 atoms, 675 k-points, spin-polarised): 16 s on 16 vCPUs (AMD EPYC).", "Together these used 24 vCPU-minutes."]}}